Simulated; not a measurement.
{"formula": "Zr3Co2Pd", "space_group": "P4/mmm", "property": "electric field gradients and quadrupole couplings", "method": {"name": "r²SCAN", "program": "our DFT code", "known_error": "In our tests on 74 crystals, none a known magnet or with a U, 83 quadrupole couplings lay typically 10% from the measured ones, but small ones can be far off, and in four salts with nearly degenerate d orbitals Fe's Mössbauer splittings were mostly 1.6 to 3 times too large."}, "notes": ["The gradients are for atoms at rest. Vzz is the tensor's principal value of largest size. A coupling is the size of eQVzz/h, for the isotope's tabulated quadrupole moment Q (Stone, IAEA, INDC(NDS)-0833, 2021). A site's number counts its element's sites in the structure's order.", "The gradient at Pd is what is left of large parts that cancel. In our repeats of gradients over 0.3 × 10²¹ V/m² that passed our other checks, our DFT code's and VASP's sizes differed by over a quarter at 3 of 36 sites of Pd and 12 of 55 of Pt.", "The gradients are those of the magnetic state, whose order, uneven filling of the orbitals or slight distortion can give a site a gradient or an asymmetry that the structure's symmetry forbids. Where it makes a site's atoms differ, the largest is given. An NQR line leaves out the hyperfine field of that order, which would split it.", "The remaining notes are on the crystal's structure and ground state.", "r²SCAN puts the magnetic metals Cr, Fe and Co too low in energy beside many of their compounds, so one that has been made can seem unstable, most of all where that element is among its competing phases.", "r²SCAN can give a metal moments that are too large, or that the real one lacks, and can choose the wrong order."], "caution": "Some of these results are doubtful; see the notes after them.", "structure": {"cell": {"a": 3.208, "c": 10.03}, "sites": [["Zr", "1a", 0, 0, 0], ["Zr", "2g", 0, 0, 0.321], ["Co", "2h", 0.5, 0.5, 0.1604], ["Pd", "1d", 0.5, 0.5, 0.5]], "relaxed_in": "r²SCAN", "starting_structure": "a calculated one from the Alexandria database"}, "values": {"sites": {"Zr1": {"Vzz_1e21_V_per_m2": 0.88, "asymmetry": 0.0, "isotope": "91Zr", "quadrupole_coupling_size_MHz": 3.73, "highest_NQR_line_MHz": 1.12}, "Zr2": {"Vzz_1e21_V_per_m2": -0.96, "asymmetry": 0.0, "isotope": "91Zr", "quadrupole_coupling_size_MHz": 4.07, "highest_NQR_line_MHz": 1.22}, "Co": {"Vzz_1e21_V_per_m2": -0.77, "asymmetry": 0.0, "Vzz_axis": "along c", "isotope": "59Co", "quadrupole_coupling_size_MHz": 7.84, "highest_NQR_line_MHz": 1.68}, "Pd": {"Vzz_1e21_V_per_m2": -3.3, "asymmetry": 0.0, "isotope": "105Pd", "quadrupole_coupling_size_MHz": 52.7, "highest_NQR_line_MHz": 15.8}}}, "ground_state": {"method": "r²SCAN", "program": "our DFT code", "energy_above_hull_meV_per_atom": 32, "magnetic_order": "antiferromagnetic"}, "notes_on_the_results": {"notes": ["By Löwdin's projections, Co's d orbitals hold 7.74 electrons, and dxy + dx²−y² − (dxz + dyz)/2 − dz² is −0.05, with z along the axis of Vzz. These counts move charge from anions to cations, so they compare only between sites with like neighbours, and to about 0.03 electron. A positive imbalance makes Vzz more positive, but uneven p orbitals, which aren't counted, often outweigh it.", "At Zr1, Zr2 and Pd, a coarser mesh of k-points may change the gradient by up to a quarter, or by 0.04 × 10²¹ V/m² where it is small."]}, "run_times": {"this_property": ["Our DFT code, r²SCAN single point with electric field gradients, 2 runs (6 atoms, spin-polarised): 62 s (1,800 k-points) and 95 s (3,888 k-points) on 16 vCPUs (AMD EPYC).", "Our DFT code, r²SCAN single point (6 atoms, 864 k-points, spin-polarised): 2.2 min on 4 vCPUs (AMD EPYC).", "Together these used 51 vCPU-minutes."]}}